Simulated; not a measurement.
{"formula": "Mg2P2Se6", "space_group": "C2/m", "property": "relaxed structure and formation energy", "method": {"name": "r²SCAN+rVV10", "program": "dft", "known_error": "On layered crystals in our tests, it missed measured formation enthalpies by 0.08 eV per atom and volumes by 1.9% on average. Its competing phases and elements may have used one too. Put on one zero, their energies agreed within 0.13 meV per atom in nine of ten, but about one magnetic run in fifty ended in another state."}, "notes": ["A learned potential took the relaxation's first steps, and DFT finished it. No distortion of lower symmetry was looked for, except any that an order of spins or orbitals brings, so the crystal may be unstable against one.", "The hull is built from a list of measured and predicted phases of these elements, in the same method. Most of those were relaxed by a learned potential and then loosely by DFT, which in a few left the potential's cell as it was.", "A label such as Se1 counts that element's sites, in the structure's order.", "The formation energy is relative to hcp Mg, black P (measured enthalpies usually start from red P or else from white P, which lies higher) and trigonal Se.", "The gap in r²SCAN+rVV10 is typically 20 to 30% too narrow, by our tests."], "structure": {"cell": {"a": 6.389, "b": 11.071, "c": 7.127, "beta": 106.97}, "sites": [["Mg", "4g", 0, 0.1671, 0], ["P", "4i", 0.447, 0, 0.8371], ["Se", "4i", 0.2512, 0, 0.2505], ["Se", "8j", 0.2468, 0.335, 0.2519]], "relaxed_in": "r²SCAN+rVV10", "before_relaxation": {"source": "a calculated one from the Alexandria database", "space_group": "C2/m", "cell": {"a": 6.455, "b": 11.18, "c": 7.87, "beta": 105.45}, "sites": [["Mg", "4g", 0, 0.1669, 0], ["P", "4i", 0.4521, 0, 0.8524], ["Se", "4i", 0.2441, 0, 0.2283], ["Se", "8j", 0.2391, 0.3351, 0.2288]]}}, "values": {"formation_energy_eV_per_atom": -0.728, "energy_above_hull_meV_per_atom": 0, "cohesive_energy_eV_per_atom": 3.42, "band_gap_eV": 2.32, "gap_is_direct": false, "least_direct_gap_eV": 2.33, "density_g_per_cm3": 4.03, "volume_Å3_per_atom": 24.11, "magnetic_order": "none", "dimensions_of_bonding": 2, "is_polar": false, "nearest_neighbours_Å": {"P–Se": 2.19, "Mg–Se": 2.74}, "neighbours": {"Mg": "6 Se (4 at 2.74 and 2 at 2.75 Å) [MgSe₆ octahedron, angles 85 to 96°]", "P": "3 Se at 2.19 Å and 1 P at 2.22 Å", "Se1": "1 P at 2.19 Å and 2 Mg at 2.74 Å", "Se2": "1 P at 2.19 Å and 2 Mg at 2.74 and 2.75 Å"}, "shortest_distances_of_other_pairs_Å": {"Mg–Mg": 3.68}, "lowest_mixture_of_other_formulas": [{"formula": "MgSe2", "space_group": "Pa-3", "share_of_atoms": 0.6, "formation_energy_eV_per_atom": -1.004, "structure_is_from": "the Materials Project"}, {"formula": "PSe", "space_group": "P2_1/c", "share_of_atoms": 0.4, "formation_energy_eV_per_atom": -0.082, "structure_is_from": "the Materials Project"}], "energy_above_that_mixture_meV_per_atom": -93}, "measured": ["Measured on MgPSe3 (R-3): volume 23.91 Å³/atom (diffraction)."], "notes_on_the_results": {"notes": ["Through its 6 Se, Mg shares edges with 3 Mg, and corners with 6 P. Through its 3 Se, P shares corners with 6 Mg.", "The strongest bonds, judged by their lengths, form layers, and the shortest contact between those is Se–Se at 3.99 Å.", "Another structure of this formula, a measured one (COD 1536197) in space group R-3, lies 1 meV per atom below the crystal, which counts as a tie, and has nearly the same volume.", "No moments survive from a start with parallel spins.", "The band gap is indirect, from a point near k = (0.33, 1, −0.33) to a point near k = (0.67, 0.01, −0.46). At their nearest, the two edges' k-points lie 0.19 Å⁻¹ apart. The least direct gap lies at a point near k = (0.67, 0, −0.53). Here k is in the reciprocal axes of the conventional cell."]}, "run_times": {"relaxation_and_ground_state": ["The learned potential PET-MAD, first guess at the structure, which DFT may not use (10 atoms): 23 s on 4 vCPUs (AMD EPYC).", "r²SCAN+rVV10 single point (10 atoms, 40 k-points, spin-polarised): 16 s on 4 vCPUs (AMD EPYC).", "r²SCAN+rVV10 relaxation, 2 runs (10 atoms): 10 s (40 k-points, 7 steps) and 12 s (160 k-points, 2 steps) on 16 vCPUs (AMD EPYC).", "r²SCAN+rVV10 single point with band energies, 3 runs (10 atoms, 36 k-points): from 7 s (bands at 71 k-points) to 11 s (bands at 110 k-points) on 16 vCPUs (AMD EPYC), summing to 28 s.", "Together these used 16 vCPU-minutes."]}}